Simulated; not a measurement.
{"formula": "Cs2RbEuF6", "space_group": "P2_1/c", "property": "magnetic ordering temperature, exchange couplings and magnons", "method": {"name": "r²SCAN+U (U = 5.4 eV on Eu) linear response, with a classical Monte Carlo", "program": "The DFT code and UppASD 6.0.2", "known_error": "Our tests had too few crystals with such spins to give its error."}, "notes": ["These values belong to the calculated collinear order, which may well not be the real one, and another order would have others.", "The spins are turned slightly, with all the electrons free to relax, and the energy is mapped on E = −Σ J e·e over pairs of unit vectors, so a positive J favours parallel spins.", "The response is on a k-mesh of 54 points, with 212 empty bands and a smearing of 0.05 eV.", "The remaining notes are on the crystal's structure and ground state.", "r²SCAN puts Eu's filled 4f levels too high, which narrows the gap of a compound of divalent Eu or closes it, and its volume can be 5% too small. It also binds trivalent Eu too weakly, by about 0.6 eV for each Eu atom beyond its usual error, in our test against measurement.", "Beside the open 4f shell of trivalent Ce, Eu or Yb, the gap in r²SCAN usually opens at the 4f levels, and was 4 to 8 times too narrow in our tests on five oxides.", "r²SCAN can choose the wrong magnetic order, or give one to a crystal that really has none."], "caution": "Some of these results are doubtful; see the notes after them.", "structure": {"cell": {"a": 6.872, "b": 6.91, "c": 11.859, "beta": 125.57}, "sites": [["Cs", "4e", 0.259, 0.0319, 0.7492], ["Rb", "2a", 0, 0, 0], ["Eu", "2d", 0.5, 0, 0.5], ["F", "4e", 0.1963, 0.0345, 0.2773], ["F", "4e", 0.2864, 0.6927, 0.0406], ["F", "4e", 0.3557, 0.2474, 0.0475]], "relaxed_in": "r²SCAN", "starting_structure": "a guess, made by putting other elements into another crystal's structure, and relaxing or resizing it with learned potentials"}, "values": {"curie_temperature_K": null}, "ground_state": {"method": "r²SCAN", "program": "dft", "energy_above_hull_meV_per_atom": 0, "magnetic_order": "ferromagnetic", "kind_of_order_is_decided_in_this_method": false}, "notes_on_the_results": {"notes": ["In this calculation it is an insulator. Its spins are Eu 5.99 μB, with what they induce around them.", "No coupling reaches 0.01 meV, so its spins are as good as free, and there are no values.", "In our tests this response put near neighbours' couplings up to about 4 meV too far in favour of the order that it started from. With couplings as weak as these, that can decide whether the order is stable, and raise its temperature and its magnons' energies and speeds.", "The remaining notes are on the crystal's structure and ground state.", "Learned potentials relaxed some other structures of this formula and put them higher, and DFT didn't calculate them, so one may still be lower.", "Its Eu has a moment of about 6 μB, which marks it as trivalent, or nearly so. The real trivalent ion has no moment in its ground state, since its orbital moment, which is left out here, cancels its spin. r²SCAN also puts its one empty majority-spin 4f level at or just above the Fermi level, which closes any real gap or makes it far too narrow.", "The magnetic order is undecided, since the lowest states are too close to rank with confidence."]}, "run_times": {"this_property": ["r²SCAN+U single point (20 atoms, 36 k-points, spin-polarised, light settings): 5 s on 16 vCPUs (AMD EPYC).", "r²SCAN+U single point with exchange couplings (20 atoms, 54 k-points, spin-polarised): 8.8 min on 16 vCPUs (Intel Xeon).", "Together these used 2.4 vCPU-hours."]}}